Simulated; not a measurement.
{"formula": "Ru2Si3", "space_group": "Pbcn", "property": "surface energy and band edges", "of": {"face": "(1 0 0)", "terminations": ["half a plane of Si, with Si at 0.51 Å and Ru at 1.25 Å beneath it as cut", "half a plane of Si, with Si at 0.65 Å and 2 Ru at 1.47 Å beneath it as cut"]}, "method": {"name": "r²SCAN on a slab, with HSE06 for the band edges that are marked so", "program": "dft", "known_error": "In our tests on ten faces, ionisation energies were on average 0.4 eV off in HSE06 and 0.8 in r²SCAN, and up to 1.1 and 1.7 too low (MgO), and seven faces' affinities 0.3 and 0.4 eV off on average, and up to 0.9 and 1.2; the surface energy is untested."}, "notes": ["The band edges given are the crystal's own.", "Broken Si–Si bonds may be left dangling, and a face that rebonds can have a far lower energy and other band edges.", "The surface stress is rough: in our test on one face of a metal, it went from 0.8 to 1.9 N/m with the mesh and the thickness.", "The cut leaves half of one plane on each side, and a face that ends in a whole plane can have very different values.", "The cut breaks 25.2 Ru–Si (2.32 to 3.06 Å), 8.1 Ru–Ru (2.99 to 3.03 Å) and 4.0 Si–Si (2.62 Å) bonds per nm², for the two new faces together.", "The slab's two sides differ, so its energy and stress are their means, and any pair of numbers is in the order of the terminations.", "The slab is bare and stoichiometric. A learned potential (PET-OMat) chose its cut and starting positions, from which r²SCAN relaxed it, with its middle held. A reconstruction may have been missed.", "The remaining notes are on the crystal's structure and ground state.", "In an intermetallic compound, boride, carbide or silicide of a transition metal, the gap in r²SCAN can be too wide as well as too narrow."], "caution": "Some of these results are doubtful; see the notes after them.", "values": {"mean_surface_energy_J_per_m2": 2.3, "ionisation_energy_eV": [4.92, 4.93], "electron_affinity_eV": [4.26, 4.27], "ionisation_energy_hse06_eV": [5.03, 5.01], "electron_affinity_hse06_eV": [3.94, 3.92], "work_function_eV": [4.88, 4.88], "mean_tensile_surface_stress_averaged_over_directions_N_per_m": 1.2, "outer_atoms_move_out_from_slab_middle_A": [{"Si": -0.33}, {"Si": {"least": -0.93, "greatest": -0.8}}]}, "structure": {"cell": {"a": 11.084, "b": 8.946, "c": 5.536}, "sites": [["Ru", "4c", 0, 0.0399, 0.25], ["Ru", "4c", 0, 0.5761, 0.25], ["Ru", "8d", 0.2456, 0.1877, 0.2372], ["Si", "8d", 0.0739, 0.2062, 0.9428], ["Si", "8d", 0.1328, 0.3972, 0.3964], ["Si", "8d", 0.1792, 0.0631, 0.5869]], "relaxed_in": "r²SCAN", "starting_structure": "a calculated one from the Materials Project", "slab": {"atoms": 160, "thickness_A": 22.2, "surface_cell": {"a": 8.95, "b": 11.07, "gamma": 90.0}}}, "ground_state": {"method": "r²SCAN", "program": "dft", "energy_above_hull_meV_per_atom": 0, "magnetic_order": "none"}, "notes_on_the_results": {"notes": ["Relaxing forms new Si–Si bonds of 2.38 Å in place of severed ones.", "It moves Si atoms by up to 1.5 Å, so the values are of a face that has rearranged, and may no longer end as it was cut.", "The slab has no gap, because its faces have states of their own or charge passes between them. Moments or a larger reconstruction could open a gap and lower the energy.", "The band edges in HSE06 rest on its gap for the crystal, of 1.09 eV. In our tests on eight semiconductors of Ru or Ir, HSE06's gaps were 0.3 eV wider than measured on average, and r²SCAN's were the nearer in six.", "HSE06 was run on a mesh that is coarse for a slab with no gap, so its band edges are less sure.", "Another cut of this face gives 2.4 J/m², as the mean of its two sides.", "The remaining notes are on the crystal's structure and ground state.", "Learned potentials relaxed some other structures of this formula and put them higher, and DFT didn't calculate them, so one may still be lower."]}, "run_times": {"this_property": ["The learned potential PET-OMat, first guess at the structure, which DFT may not use (40 atoms): 17 s on 4 vCPUs (AMD EPYC).", "The learned potential PET-OMat, screening and relaxations of candidate slabs, 3 runs (at most 128 atoms): from 74 s (1 face) to 8.9 min (12 faces) on 16 vCPUs, summing to 12 min.", "r²SCAN single point, 25 runs: from 17 s (40 atoms, 12 k-points, cell with vacuum) to 12 min (160 atoms, 35 k-points, cell with vacuum) on 16 vCPUs, summing to 72 min.", "r²SCAN relaxation in a fixed cell, 12 runs (cell with vacuum): from 38 s (40 atoms, 12 k-points, 8 steps) to 18 min (160 atoms, 20 k-points, 9 steps) on 16 vCPUs (AMD EPYC), summing to 44 min.", "HSE06 single point with band energies (40 atoms, 45 k-points, bands at 1 k-point): 69 s on 32 vCPUs (AMD EPYC).", "r²SCAN single point with band energies, 2 runs: 23 s (40 atoms, 45 k-points, bands at 1 k-point) and 4.0 min (120 atoms, 50 k-points, bands at 22 k-points, cell with vacuum) on 16 vCPUs.", "r²SCAN single point with band energies (40 atoms, 32 k-points, bands at 1 k-point): 36 s on 4 vCPUs (AMD EPYC).", "HSE06 single point, 3 runs (80 atoms, cell with vacuum): from 34 min to 53 min (both of those: 8 k-points) on 32 vCPUs (AMD EPYC), summing to 2.2 h.", "HSE06 single point (40 atoms, 12 k-points, cell with vacuum): 14 min on 16 vCPUs (AMD EPYC).", "Together these used 109 vCPU-hours.", "These runs were for 4 cuts of its faces together."]}}